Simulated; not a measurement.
{"material": "Mo₃S₄ on H-terminated diamond(110)", "family": "contacts to diamond", "design": {"semiconductor": "diamond", "face": "(110)", "contact": "Mo3S4", "termination": "H"}, "name": "Mo₃S₄ on H-terminated diamond(110)", "semiconductor": "diamond", "semiconductor_face": "(110)", "contact": "Mo3S4", "contact_structure": "relaxed from COD 1539033", "contact_space_group": "R-3", "spin": "none, so any magnetic order is left out", "terminating_element": "H", "segregated_element": null, "method": "Periodic cells of alternating semiconductor and contact, each with two interfaces and its own orientation of the contact, which takes the strain. The learned potential PET-MAD chose each cell's endings and arrangement. Our DFT code then relaxed all but the semiconductor's middle in r²SCAN (PAW, 480 eV). A barrier joins r²SCAN's Fermi level to the bulk's HSE06 band edges through the electrostatic potential in that middle, with spin–orbit coupling in the valence edge. It and the interface energy are means of the cell's two interfaces. The interface energy is against the bulk semiconductor and the strained contact, whose strain energy is the learned potential's, at the chemical potentials given, which are in the middle of any range that is left free, and against the pure element for any added atoms. That with no reservoir has each cell at the potentials that favour it least, of those that the two crystals allow. A relaxation has settled once its forces are under 0.12 eV/Å and the next step promises under 0.03 eV, or once they are under 0.35 eV/Å and two steps have gained under 0.03 eV.", "check_against_measurements": {"summary": "This method failed its comparison with measurements on such contacts. Against published hole barriers of 38 contacts on bare or terminated diamond, it was 0.62 eV off (root mean square), and 0.31 eV too high on average. The difference between two contacts or terminations was 0.66 eV off, which ties with the 0.67 eV of predicting none. Compounds and interface energies are unchecked. That comparison came before terminated faces were made to keep their order, and a rerun of most of those cases was no better. The calculated gap is 5.30 eV, against a measured 5.47 (as quoted by Baumann and Nemanich, Journal of Applied Physics 83, 2072, 1998). So these values are this method's, and aren't known to be a real contact's.", "properties": {}}, "notes": ["the interface energy includes the added atoms' binding, against their own gas or crystal, so it can be negative", "every interface is clean and at 0 K; the search lets the outer 3 to 4 Å of each crystal mix, which for a reactive metal can take up most or all of the contact, as that may be only 11 Å thick", "the search is short and can miss the lowest arrangement, and the barriers have no image lowering or band bending", "the k-mesh is shifted to leave out the zone's centre, so states at a band's very edge aren't sampled; a negative barrier means that the Fermi level lies in the band, and its size is rough", "VASP supplied the band edges' small steps from the k-mesh to the true extrema, and the spin–orbit shift", "each face has one terminating atom for each of its outer atoms, and the search favoured arrangements that keep that layer on it under the contact"], "caution": "Some of these results are doubtful; see the notes after them.", "electron_barrier_eV": 4.94, "hole_barrier_eV": 0.36, "hse06_band_gap_eV": 5.3, "interface_energy_J_per_m2": -0.26, "interface_energy_with_no_reservoir_J_per_m2": -0.0, "values_are": "means over the cells", "cells_without_a_result": 0, "barrier_standard_error_eV": 0.07, "barrier_standard_error_is": "from the 0.14 eV by which such a contact's cells usually scatter", "chemical_potentials_against_the_elements_eV": {"C": 0.0, "Mo": -0.92, "S": -0.69}, "cells": [{"contact_face": "(11-20)", "contact_strains_percent": [-2.5, -5.7], "area_angstrom2": 53.8, "formula": "C144H24Mo14S22", "electron_barrier_eV": 5.04, "hole_barrier_eV": 0.26, "interface_energy_J_per_m2": -0.36, "k_mesh": [4, 4, 1], "largest_force_eV_per_angstrom": 0.204, "relaxation_settled": true, "thickest_mixed_layer_angstrom": 0.0, "contact_atoms": 36, "contact_atoms_over_3.6_angstrom_from_the_semiconductors": 36, "structure_from_the_learned_potential": {"lattice_angstrom": [[5.035, 3.561, 0.0], [-5.035, 7.121, 0.0], [-1.637, 3.746, 33.64]], "species": ["Mo", "Mo", "S", "Mo", "S", "S", "S", "Mo", "S", "S", "H", "H", "H", "H", "H", "H", "H", "H", "H", "H", "H", "H", "C", "C", "C", "C", "C", "C", "C", "C", "C", "C", "C", "C", "C", "C", "C", "C", "C", "C", "C", "C", "C", "C", "C", "C", "C", "C", "C", "C", "C", "C", "C", "C", "C", "C", "C", "C", "C", "C", "C", "C", "C", "C", "C", "C", "C", "C", "C", "C", "C", "C", "C", "C", "C", "C", "C", "C", "C", "C", "C", "C", "C", "C", "C", "C", "C", "C", "C", "C", "C", "C", "C", "C", "C", "C", "C", "C", "C", "C", "C", "C", "C", "C", "C", "C", "C", "C", "C", "C", "C", "C", "C", "C", "C", "C", "C", "C", "C", "C", "C", "C", "C", "C", "C", "C", "C", "C", "C", "C", "C", "C", "C", "C", "C", "C", "C", "C", "C", "C", "C", "C", "C", "C", "C", "C", "C", "C", "C", "C", "C", "C", "C", "C", "C", "C", "C", "C", "C", "C", "C", "C", "C", "C", "C", "C", "H", "H", "H", "H", "H", "H", "H", "H", "H", "H", "H", "H", "S", "S", "Mo", "S", "S", "S", "Mo", "S", "Mo", "Mo", "S", "S", "Mo", "Mo", "S", "S", "Mo", "S", "S", "Mo", "S", "S", "Mo", "Mo", "S", "S"], "cartesian_positions_angstrom": [[-0.374, 3.621, -13.672], [2.174, 3.554, -13.454], [-1.688, 5.775, -13.236], [0.728, 5.768, -12.679], [3.102, 5.653, -12.672], [-1.238, 9.352, -12.294], [0.762, 3.633, -11.501], [-1.536, 7.339, -11.524], [0.381, 6.918, -10.498], [-3.294, 7.051, -10.342], [1.251, 8.332, -7.808], [-0.009, 3.244, -7.811], [-1.267, 4.77, -7.81], [1.243, 4.773, -7.812], [-1.271, 8.321, -7.804], [2.503, 6.818, -7.806], [3.768, 4.759, -7.806], [-0.001, 10.371, -7.802], [2.503, 3.246, -7.808], [-0.013, 6.812, -7.799], [-2.524, 6.809, -7.8], [1.253, 1.201, -7.805], [2.505, 6.217, -6.895], [-0.013, 2.648, -6.896], [1.246, 5.363, -6.892], [-1.27, 8.918, -6.89], [-1.274, 1.798, -6.894], [-0.011, 9.773, -6.889], [1.247, 1.796, -6.891], [-1.268, 5.36, -6.891], [-3.784, 5.363, -6.89], [-0.012, 6.217, -6.887], [2.506, 2.65, -6.892], [-2.525, 6.215, -6.886], [1.252, 4.448, -5.666], [-2.523, 3.562, -5.661], [-0.005, 7.125, -5.659], [3.768, 4.45, -5.663], [-1.263, 4.446, -5.665], [-1.266, 8.006, -5.661], [-0.005, 3.56, -5.667], [-3.785, 8.009, -5.66], [2.51, 3.562, -5.664], [5.026, 3.565, -5.662], [1.254, 8.008, -5.665], [-2.526, 7.124, -5.66], [2.513, 6.229, -4.404], [-0.006, 6.232, -4.403], [1.256, 1.781, -4.404], [-0.002, 2.672, -4.405], [-1.261, 8.901, -4.405], [3.775, 5.342, -4.404], [-1.263, 5.339, -4.406], [-2.521, 6.231, -4.403], [1.252, 5.34, -4.406], [2.516, 2.67, -4.404], [-0.003, 9.792, -4.405], [-3.78, 5.34, -4.406], [-2.518, 7.121, -3.147], [1.259, 8.011, -3.147], [2.518, 3.561, -3.147], [-3.777, 8.011, -3.147], [0.0, 3.561, -3.147], [3.777, 4.451, -3.147], [0.0, 7.121, -3.147], [-1.259, 4.451, -3.147], [0.0, 0.0, -3.147], [-1.259, 8.011, -3.147], [-2.518, 3.561, -3.147], [1.259, 4.451, -3.147], [-1.259, 8.902, -1.888], [-2.518, 6.231, -1.888], [3.777, 5.341, -1.888], [2.518, 2.67, -1.888], [1.259, 5.341, -1.888], [0.0, 2.67, -1.888], [-3.777, 5.341, -1.888], [0.0, 6.231, -1.888], [1.259, 1.78, -1.888], [0.0, 9.792, -1.888], [-1.259, 5.341, -1.888], [2.518, 6.231, -1.888], [0.0, 0.0, -0.629], [-1.259, 8.011, -0.629], [0.0, 3.561, -0.629], [3.777, 4.451, -0.629], [-2.518, 3.561, -0.629], [1.259, 4.451, -0.629], [-2.518, 7.121, -0.629], [1.259, 8.011, -0.629], [2.518, 3.561, -0.629], [1.259, 0.89, -0.629], [0.0, 7.121, -0.629], [-1.259, 4.451, -0.629], [1.259, 1.78, 0.629], [0.0, 9.792, 0.629], [1.259, 5.341, 0.629], [0.0, 2.67, 0.629], [-1.259, 5.341, 0.629], [2.518, 6.231, 0.629], [-1.259, 8.902, 0.629], [-2.518, 6.231, 0.629], [-1.259, 1.78, 0.629], [2.518, 2.67, 0.629], [-3.777, 5.341, 0.629], [0.0, 6.231, 0.629], [2.518, 3.561, 1.888], [1.259, 0.89, 1.888], [-2.518, 3.561, 1.888], [1.259, 4.451, 1.888], [0.0, 7.121, 1.888], [-1.259, 4.451, 1.888], [0.0, 0.0, 1.888], [-1.259, 8.011, 1.888], [0.0, 3.561, 1.888], [3.777, 4.451, 1.888], [-2.518, 7.121, 1.888], [1.259, 8.011, 1.888], [-1.259, 1.78, 3.147], [2.518, 2.67, 3.147], [-1.259, 5.341, 3.147], [2.518, 6.231, 3.147], [-3.777, 5.341, 3.147], [0.0, 6.231, 3.147], [1.259, 1.78, 3.147], [0.0, 9.792, 3.147], [1.259, 5.341, 3.147], [0.0, 2.67, 3.147], [-1.259, 8.902, 3.147], [-2.518, 6.231, 3.147], [0.001, 3.562, 4.405], [-1.26, 8.013, 4.406], [2.516, 3.562, 4.403], [-2.52, 3.563, 4.403], [-0.004, 0.003, 4.402], [-0.002, 7.122, 4.405], [-2.519, 7.123, 4.403], [-1.259, 4.452, 4.407], [1.256, 8.014, 4.406], [3.774, 4.454, 4.406], [-3.779, 8.013, 4.406], [1.258, 4.455, 4.407], [-1.265, 8.906, 5.664], [1.253, 5.346, 5.667], [-0.009, 9.795, 5.661], [2.514, 2.673, 5.664], [-0.004, 2.674, 5.667], [2.512, 6.232, 5.663], [-1.262, 1.789, 5.663], [1.249, 8.907, 5.665], [-1.267, 5.347, 5.664], [1.254, 1.787, 5.664], [-2.526, 6.232, 5.662], [-0.007, 6.229, 5.663], [-0.005, 0.019, 6.893], [-3.785, 7.997, 6.894], [2.518, 3.58, 6.894], [-1.272, 8.002, 6.899], [-2.527, 7.142, 6.891], [1.26, 4.434, 6.894], [3.775, 4.436, 6.89], [-0.004, 3.588, 6.894], [1.247, 7.996, 6.894], [-0.014, 7.146, 6.888], [-2.528, 3.584, 6.891], [-1.268, 4.437, 6.894], [-0.003, 10.112, 7.81], [-2.53, 6.548, 7.806], [0.001, 2.986, 7.805], [-1.266, 8.598, 7.814], [1.249, 1.467, 7.811], [2.522, 2.985, 7.806], [1.243, 8.594, 7.807], [3.774, 5.023, 7.811], [-0.009, 6.549, 7.804], [1.267, 5.024, 7.814], [-1.269, 5.041, 7.803], [2.506, 6.552, 7.808], [-4.047, 6.321, 10.323], [2.354, 2.833, 10.533], [-0.749, 9.558, 11.53], [2.01, 6.12, 11.529], [-1.005, 7.544, 12.311], [-0.349, 4.124, 12.7], [2.031, 3.994, 12.72], [4.45, 3.984, 13.254], [0.596, 6.206, 13.492], [-1.902, 2.583, 13.701], [1.904, 2.05, 14.221], [-3.217, 4.486, 14.475], [0.555, 3.91, 14.997], [3.102, 3.81, 15.296], [-0.632, 5.974, 15.601], [-0.929, 2.316, 15.984], [1.738, 6.214, 16.042], [-0.472, 9.376, 16.443], [1.599, 4.114, 17.218], [-0.607, 7.284, 17.632], [-2.981, 7.624, 17.676], [1.761, 7.529, 18.069], [3.066, 2.563, 18.373], [-4.467, 6.032, 18.669], [-0.69, 5.463, 19.205], [-0.781, 0.77, 19.439]]}, "structure_relaxed_in_r2scan": {"lattice_angstrom": [[5.035, 3.561, 0.0], [-5.035, 7.121, 0.0], [-1.684, 3.745, 33.806]], "species": ["Mo", "Mo", "S", "Mo", "S", "S", "S", "Mo", "S", "S", "H", "H", "H", "H", "H", "H", "H", "H", "H", "H", "H", "H", "C", "C", "C", "C", "C", "C", "C", "C", "C", "C", "C", "C", "C", "C", "C", "C", "C", "C", "C", "C", "C", "C", "C", "C", "C", "C", "C", "C", "C", "C", "C", "C", "C", "C", "C", "C", "C", "C", "C", "C", "C", "C", "C", "C", "C", "C", "C", "C", "C", "C", "C", "C", "C", "C", "C", "C", "C", "C", "C", "C", "C", "C", "C", "C", "C", "C", "C", "C", "C", "C", "C", "C", "C", "C", "C", "C", "C", "C", "C", "C", "C", "C", "C", "C", "C", "C", "C", "C", "C", "C", "C", "C", "C", "C", "C", "C", "C", "C", "C", "C", "C", "C", "C", "C", "C", "C", "C", "C", "C", "C", "C", "C", "C", "C", "C", "C", "C", "C", "C", "C", "C", "C", "C", "C", "C", "C", "C", "C", "C", "C", "C", "C", "C", "C", "C", "C", "C", "C", "C", "C", "C", "C", "C", "C", "H", "H", "H", "H", "H", "H", "H", "H", "H", "H", "H", "H", "S", "S", "Mo", "S", "S", "S", "Mo", "S", "Mo", "Mo", "S", "S", "Mo", "Mo", "S", "S", "Mo", "S", "S", "Mo", "S", "S", "Mo", "Mo", "S", "S"], "cartesian_positions_angstrom": [[-0.393, 3.625, -13.794], [2.129, 3.551, -13.535], [-1.688, 5.822, -13.342], [0.696, 5.826, -12.787], [3.112, 5.651, -12.72], [-1.223, 9.391, -12.329], [0.766, 3.745, -11.597], [-1.555, 7.366, -11.582], [0.336, 6.883, -10.555], [-3.287, 7.126, -10.364], [1.27, 8.326, -7.819], [-0.003, 3.25, -7.817], [-1.256, 4.765, -7.821], [1.252, 4.767, -7.816], [-1.256, 8.322, -7.812], [2.509, 6.816, -7.814], [3.773, 4.765, -7.811], [0.012, 10.361, -7.812], [2.515, 3.242, -7.812], [0.0, 6.81, -7.813], [-2.509, 6.806, -7.812], [1.256, 1.202, -7.81], [2.514, 6.216, -6.904], [-0.002, 2.654, -6.903], [1.256, 5.359, -6.9], [-1.254, 8.919, -6.898], [-1.262, 1.802, -6.899], [0.008, 9.769, -6.896], [1.256, 1.798, -6.897], [-1.254, 5.356, -6.904], [-3.767, 5.356, -6.902], [-0.0, 6.216, -6.9], [2.518, 2.647, -6.898], [-2.511, 6.212, -6.899], [1.259, 4.446, -5.669], [-2.518, 3.564, -5.67], [0.002, 7.122, -5.667], [3.778, 4.447, -5.669], [-1.26, 4.446, -5.672], [-1.257, 8.006, -5.667], [-0.0, 3.564, -5.67], [-3.776, 8.005, -5.668], [2.52, 3.563, -5.669], [5.036, 3.562, -5.666], [1.258, 8.007, -5.669], [-2.515, 7.122, -5.669], [2.517, 6.232, -4.407], [-0.0, 6.231, -4.405], [1.255, 1.779, -4.407], [-0.004, 2.672, -4.407], [-1.257, 8.901, -4.407], [3.776, 5.34, -4.407], [-1.256, 5.338, -4.408], [-2.516, 6.23, -4.406], [1.26, 5.34, -4.407], [2.515, 2.668, -4.406], [0.002, 9.79, -4.404], [-3.774, 5.339, -4.407], [-2.518, 7.121, -3.147], [1.259, 8.011, -3.147], [2.518, 3.561, -3.147], [-3.777, 8.011, -3.147], [0.0, 3.561, -3.147], [3.777, 4.451, -3.147], [0.0, 7.121, -3.147], [-1.259, 4.451, -3.147], [0.0, 0.0, -3.147], [-1.259, 8.011, -3.147], [-2.518, 3.561, -3.147], [1.259, 4.451, -3.147], [-1.259, 8.902, -1.888], [-2.518, 6.231, -1.888], [3.777, 5.341, -1.888], [2.518, 2.67, -1.888], [1.259, 5.341, -1.888], [0.0, 2.67, -1.888], [-3.777, 5.341, -1.888], [0.0, 6.231, -1.888], [1.259, 1.78, -1.888], [0.0, 9.792, -1.888], [-1.259, 5.341, -1.888], [2.518, 6.231, -1.888], [0.0, 0.0, -0.629], [-1.259, 8.011, -0.629], [0.0, 3.561, -0.629], [3.777, 4.451, -0.629], [-2.518, 3.561, -0.629], [1.259, 4.451, -0.629], [-2.518, 7.121, -0.629], [1.259, 8.011, -0.629], [2.518, 3.561, -0.629], [1.259, 0.89, -0.629], [0.0, 7.121, -0.629], [-1.259, 4.451, -0.629], [1.259, 1.78, 0.629], [0.0, 9.792, 0.629], [1.259, 5.341, 0.629], [0.0, 2.67, 0.629], [-1.259, 5.341, 0.629], [2.518, 6.231, 0.629], [-1.259, 8.902, 0.629], [-2.518, 6.231, 0.629], [-1.259, 1.78, 0.629], [2.518, 2.67, 0.629], [-3.777, 5.341, 0.629], [0.0, 6.231, 0.629], [2.518, 3.561, 1.888], [1.259, 0.89, 1.888], [-2.518, 3.561, 1.888], [1.259, 4.451, 1.888], [0.0, 7.121, 1.888], [-1.259, 4.451, 1.888], [0.0, 0.0, 1.888], [-1.259, 8.011, 1.888], [0.0, 3.561, 1.888], [3.777, 4.451, 1.888], [-2.518, 7.121, 1.888], [1.259, 8.011, 1.888], [-1.259, 1.78, 3.147], [2.518, 2.67, 3.147], [-1.259, 5.341, 3.147], [2.518, 6.231, 3.147], [-3.777, 5.341, 3.147], [0.0, 6.231, 3.147], [1.259, 1.78, 3.147], [0.0, 9.792, 3.147], [1.259, 5.341, 3.147], [0.0, 2.67, 3.147], [-1.259, 8.902, 3.147], [-2.518, 6.231, 3.147], [0.002, 3.558, 4.407], [-1.26, 8.009, 4.405], [2.518, 3.557, 4.407], [-2.518, 3.56, 4.407], [-0.002, -0.001, 4.406], [-0.0, 7.119, 4.407], [-2.517, 7.118, 4.409], [-1.258, 4.446, 4.403], [1.257, 8.009, 4.403], [3.774, 4.449, 4.405], [-3.778, 8.008, 4.404], [1.258, 4.447, 4.403], [-1.259, 8.901, 5.668], [1.258, 5.34, 5.665], [-0.002, 9.785, 5.665], [2.517, 2.663, 5.667], [-0.001, 2.663, 5.667], [2.516, 6.224, 5.666], [-1.26, 1.782, 5.667], [1.258, 8.902, 5.664], [-1.258, 5.339, 5.665], [1.259, 1.78, 5.666], [-2.517, 6.222, 5.668], [-0.001, 6.223, 5.666], [0.0, 0.011, 6.898], [-3.781, 7.991, 6.899], [2.522, 3.572, 6.896], [-1.264, 7.99, 6.9], [-2.523, 7.138, 6.897], [1.264, 4.425, 6.895], [3.779, 4.426, 6.894], [0.004, 3.574, 6.899], [1.257, 7.988, 6.892], [-0.004, 7.138, 6.895], [-2.519, 3.575, 6.898], [-1.258, 4.425, 6.895], [0.001, 10.1, 7.812], [-2.527, 6.544, 7.81], [0.006, 2.975, 7.811], [-1.267, 8.588, 7.812], [1.254, 1.46, 7.817], [2.521, 2.974, 7.807], [1.256, 8.585, 7.805], [3.779, 5.017, 7.811], [-0.006, 6.545, 7.811], [1.268, 5.016, 7.812], [-1.258, 5.023, 7.807], [2.516, 6.54, 7.812], [-4.018, 6.214, 10.346], [2.428, 2.874, 10.551], [-0.71, 9.524, 11.57], [2.01, 6.018, 11.59], [-1.03, 7.5, 12.322], [-0.34, 4.117, 12.714], [2.077, 3.937, 12.781], [4.462, 3.944, 13.33], [0.647, 6.216, 13.527], [-1.866, 2.577, 13.787], [1.897, 2.056, 14.266], [-3.219, 4.477, 14.568], [0.573, 3.952, 15.023], [3.096, 3.86, 15.338], [-0.624, 6.019, 15.609], [-0.932, 2.348, 16.099], [1.73, 6.211, 16.111], [-0.517, 9.383, 16.514], [1.613, 4.124, 17.283], [-0.634, 7.296, 17.686], [-3.008, 7.597, 17.698], [1.718, 7.489, 18.19], [3.033, 2.524, 18.459], [-4.515, 5.995, 18.775], [-0.725, 5.472, 19.233], [-0.803, 0.769, 19.532]]}}, {"contact_face": "(11-20)", "contact_strains_percent": [-2.5, -5.7], "area_angstrom2": 53.8, "formula": "C180H24Mo13S20", "electron_barrier_eV": 4.9, "hole_barrier_eV": 0.39, "interface_energy_J_per_m2": -0.28, "rough_electron_barriers_at_the_semiconductors_upper_and_lower_faces_from_the_field_in_its_middle_eV": [4.97, 4.83], "k_mesh": [4, 4, 1], "largest_force_eV_per_angstrom": 0.262, "relaxation_settled": true, "thickest_mixed_layer_angstrom": 0.0, "contact_atoms": 33, "contact_atoms_over_3.6_angstrom_from_the_semiconductors": 33, "structure_from_the_learned_potential": {"lattice_angstrom": [[-5.035, 3.561, 0.0], [-5.035, -7.121, 0.0], [-4.233, -0.698, 35.895]], "species": ["Mo", "Mo", "S", "Mo", "S", "S", "S", "Mo", "S", "S", "H", "H", "H", "H", "H", "H", "H", "H", "H", "H", "H", "H", "C", "C", "C", "C", "C", "C", "C", "C", "C", "C", "C", "C", "C", "C", "C", "C", "C", "C", "C", "C", "C", "C", "C", "C", "C", "C", "C", "C", "C", "C", "C", "C", "C", "C", "C", "C", "C", "C", "C", "C", "C", "C", "C", "C", "C", "C", "C", "C", "C", "C", "C", "C", "C", "C", "C", "C", "C", "C", "C", "C", "C", "C", "C", "C", "C", "C", "C", "C", "C", "C", "C", "C", "C", "C", "C", "C", "C", "C", "C", "C", "C", "C", "C", "C", "C", "C", "C", "C", "C", "C", "C", "C", "C", "C", "C", "C", "C", "C", "C", "C", "C", "C", "C", "C", "C", "C", "C", "C", "C", "C", "C", "C", "C", "C", "C", "C", "C", "C", "C", "C", "C", "C", "C", "C", "C", "C", "C", "C", "C", "C", "C", "C", "C", "C", "C", "C", "C", "C", "C", "C", "C", "C", "C", "C", "C", "C", "C", "C", "C", "C", "C", "C", "C", "C", "C", "C", "C", "C", "C", "C", "C", "C", "C", "C", "C", "C", "C", "C", "C", "C", "C", "C", "C", "C", "C", "C", "C", "C", "C", "C", "H", "H", "H", "H", "H", "H", "H", "H", "H", "H", "H", "H", "S", "S", "S", "Mo", "S", "Mo", "Mo", "S", "S", "Mo", "Mo", "S", "S", "Mo", "S", "S", "Mo", "S", "S", "Mo", "Mo", "S", "S"], "cartesian_positions_angstrom": [[-4.133, -3.061, -16.144], [-4.918, -0.642, -15.927], [-5.73, -5.012, -15.71], [-6.518, -2.734, -15.144], [-7.203, -0.453, -15.141], [-4.21, 1.319, -14.731], [-4.516, -2.006, -13.967], [-7.245, -5.384, -13.99], [-7.489, -3.436, -12.967], [-1.316, 0.194, -12.809], [-6.297, 1.207, -10.324], [-5.035, -0.315, -10.329], [-3.77, 1.211, -10.334], [-7.551, -0.32, -10.325], [-2.517, -0.308, -10.321], [-5.04, 3.248, -10.324], [-5.045, -3.882, -10.325], [-6.296, -2.359, -10.327], [-3.776, -2.356, -10.331], [-6.303, -5.916, -10.322], [-8.814, -2.359, -10.323], [-7.551, -3.874, -10.311], [-2.521, -0.906, -9.41], [-5.036, -0.91, -9.414], [-1.264, -1.762, -9.408], [-3.776, -1.763, -9.414], [-5.04, 2.651, -9.411], [-3.779, -5.325, -9.408], [-3.78, 1.798, -9.412], [-6.294, -1.765, -9.41], [-5.041, -4.475, -9.407], [-7.554, -0.914, -9.409], [-7.558, -4.47, -9.4], [-6.301, -5.325, -9.405], [-2.523, -0.0, -8.179], [-3.779, -2.674, -8.184], [-6.299, 0.886, -8.18], [-3.78, 0.886, -8.184], [-5.037, -3.56, -8.182], [-5.04, 0.002, -8.184], [-6.296, -2.677, -8.18], [-2.521, -3.56, -8.182], [-8.815, -2.677, -8.177], [-1.264, 0.884, -8.18], [-7.556, -3.558, -8.176], [-0.004, 0.001, -8.182], [-1.261, -1.782, -6.921], [-6.296, -5.346, -6.922], [-3.78, -1.782, -6.922], [-3.78, 1.778, -6.922], [-3.778, -5.344, -6.92], [-5.038, -0.889, -6.924], [-6.297, -1.782, -6.922], [-2.52, -0.892, -6.92], [-5.038, -4.453, -6.922], [-7.556, -0.89, -6.922], [-7.555, -4.453, -6.92], [-5.038, 2.67, -6.922], [-1.262, 0.889, -5.661], [-5.039, -3.562, -5.665], [-5.037, -7.122, -5.663], [-5.037, -0.001, -5.663], [-3.779, -2.672, -5.662], [-6.296, -2.671, -5.663], [-2.521, -0.002, -5.661], [-2.52, -3.562, -5.663], [-6.298, 0.889, -5.662], [-8.813, -2.672, -5.661], [-3.779, 0.89, -5.663], [-7.554, -3.562, -5.662], [-7.556, -0.89, -4.405], [-2.519, -0.892, -4.403], [-5.034, 2.671, -4.405], [-5.039, -4.448, -4.405], [-6.296, -5.341, -4.404], [-6.298, -1.782, -4.406], [-5.04, -0.89, -4.403], [-7.553, -4.45, -4.402], [-3.78, -1.78, -4.403], [-1.258, -1.78, -4.404], [-3.78, -5.341, -4.404], [-3.775, 1.78, -4.405], [-7.553, -3.561, -3.147], [-3.777, 0.89, -3.147], [-5.036, -3.561, -3.147], [-1.259, 0.89, -3.147], [-5.036, 0.0, -3.147], [-6.294, -2.67, -3.147], [-7.553, 0.0, -3.147], [-8.812, -2.67, -3.147], [-2.518, 0.0, -3.147], [-3.777, -2.67, -3.147], [-5.036, 3.561, -3.147], [-6.294, 0.89, -3.147], [-6.294, -1.78, -1.888], [-7.553, -4.451, -1.888], [-3.777, -1.78, -1.888], [-5.036, -4.451, -1.888], [-3.777, 1.78, -1.888], [-5.036, -0.89, -1.888], [-1.259, -1.78, -1.888], [-7.553, -0.89, -1.888], [-6.294, -5.341, -1.888], [-2.518, -0.89, -1.888], [-8.812, -1.78, -1.888], [-5.036, 2.67, -1.888], [-5.036, 0.0, -0.629], [-6.294, -2.67, -0.629], [-2.518, 0.0, -0.629], [-3.777, -2.67, -0.629], [-7.553, -3.561, -0.629], [-3.777, 0.89, -0.629], [-5.036, 3.561, -0.629], [-6.294, 0.89, -0.629], [-5.036, -3.561, -0.629], [-1.259, 0.89, -0.629], [-7.553, 0.0, -0.629], [-8.812, -2.67, -0.629], [-3.777, 1.78, 0.629], [-5.036, -0.89, 0.629], [-6.294, -5.341, 0.629], [-2.518, -0.89, 0.629], [-6.294, -1.78, 0.629], [-7.553, -4.451, 0.629], [-8.812, -1.78, 0.629], [-5.036, 2.67, 0.629], [-3.777, -1.78, 0.629], [-5.036, -4.451, 0.629], [-6.294, 1.78, 0.629], [-7.553, -0.89, 0.629], [-7.553, -3.561, 1.888], [-3.777, 0.89, 1.888], [-5.036, -3.561, 1.888], [-1.259, 0.89, 1.888], [-5.036, 0.0, 1.888], [-6.294, -2.67, 1.888], [-7.553, 0.0, 1.888], [-8.812, -2.67, 1.888], [-2.518, 0.0, 1.888], [-3.777, -2.67, 1.888], [-5.036, 3.561, 1.888], [-6.294, 0.89, 1.888], [-6.294, -1.78, 3.147], [-7.553, -4.451, 3.147], [-3.777, -1.78, 3.147], [-5.036, -4.451, 3.147], [-3.777, 1.78, 3.147], [-5.036, -0.89, 3.147], [-6.294, 1.78, 3.147], [-7.553, -0.89, 3.147], [-6.294, -5.341, 3.147], [-2.518, -0.89, 3.147], [-8.812, -1.78, 3.147], [-5.036, 2.67, 3.147], [-6.292, -2.67, 4.405], [-5.033, -3.56, 4.403], [-3.774, -2.668, 4.405], [-2.515, 0.002, 4.402], [-5.035, 0.001, 4.403], [-7.552, -0.0, 4.404], [-5.033, -7.122, 4.404], [-6.294, 0.892, 4.404], [-8.81, -2.669, 4.404], [-7.551, -3.56, 4.403], [-3.775, 0.891, 4.404], [-1.255, 0.892, 4.405], [-2.512, -0.886, 5.661], [-3.771, -1.776, 5.662], [-7.552, -0.89, 5.661], [-1.254, -1.777, 5.662], [-6.291, -1.778, 5.662], [-8.811, -1.78, 5.662], [-3.772, 1.783, 5.661], [-5.032, -0.888, 5.662], [-7.549, -4.446, 5.664], [-5.03, 2.674, 5.663], [-5.032, -4.448, 5.662], [-6.29, -5.338, 5.663], [-7.552, 0.006, 6.918], [-6.292, 0.89, 6.92], [-3.773, 0.89, 6.92], [-2.513, 0.008, 6.922], [-3.775, -2.668, 6.919], [-5.033, 0.008, 6.918], [-7.55, -3.554, 6.924], [-6.292, -2.67, 6.922], [-5.033, -3.553, 6.919], [-8.808, -2.668, 6.926], [-1.254, 0.892, 6.924], [-10.066, -3.555, 6.923], [-7.55, -0.903, 8.148], [-5.032, -0.905, 8.146], [-1.255, -1.759, 8.149], [-6.292, -1.756, 8.149], [-3.772, 1.803, 8.148], [-2.512, -0.908, 8.147], [-7.549, -4.465, 8.152], [-3.772, -1.759, 8.147], [-3.775, -5.316, 8.154], [-6.291, -5.319, 8.155], [-5.034, -4.462, 8.151], [-5.033, 2.655, 8.152], [-6.294, 1.204, 9.062], [-7.55, -0.313, 9.064], [-3.772, 1.203, 9.061], [-7.552, -3.869, 9.066], [-5.03, -3.867, 9.066], [-2.511, -0.318, 9.068], [-6.284, -5.915, 9.07], [-5.031, -0.313, 9.063], [-3.774, -2.355, 9.058], [-6.29, -2.349, 9.068], [-5.03, 3.253, 9.065], [-8.811, -2.347, 9.073], [-3.413, -3.163, 11.466], [-8.871, -3.038, 11.951], [-5.868, -1.151, 12.55], [-6.529, 1.158, 12.762], [-2.398, -0.202, 12.993], [-8.224, -1.341, 13.115], [-3.876, -2.093, 13.597], [-4.65, 1.715, 14.16], [-5.146, -4.105, 14.211], [-6.01, -0.225, 14.847], [-1.764, -1.301, 15.089], [-7.528, -2.102, 15.309], [-4.015, -1.1, 15.87], [-3.462, -3.458, 15.818], [-5.78, -6.534, 16.237], [-6.528, 0.704, 17.044], [-8.794, -2.434, 17.419], [-8.302, -4.775, 17.476], [-4.72, -3.822, 17.86], [-5.553, 2.616, 18.149], [-6.292, -5.627, 18.46], [-7.015, -1.889, 18.962], [-2.558, -0.395, 19.246]]}, "structure_relaxed_in_r2scan": {"lattice_angstrom": [[-5.035, 3.561, 0.0], [-5.035, -7.121, 0.0], [-4.231, -0.779, 36.229]], "species": ["Mo", "Mo", "S", "Mo", "S", "S", "S", "Mo", "S", "S", "H", "H", "H", "H", "H", "H", "H", "H", "H", "H", "H", "H", "C", "C", "C", "C", "C", "C", "C", "C", "C", "C", "C", "C", "C", "C", "C", "C", "C", "C", "C", "C", "C", "C", "C", "C", "C", "C", "C", "C", "C", "C", "C", "C", "C", "C", "C", "C", "C", "C", "C", "C", "C", "C", "C", "C", "C", "C", "C", "C", "C", "C", "C", "C", "C", "C", "C", "C", "C", "C", "C", "C", "C", "C", "C", "C", "C", "C", "C", "C", "C", "C", "C", "C", "C", "C", "C", "C", "C", "C", "C", "C", "C", "C", "C", "C", "C", "C", "C", "C", "C", "C", "C", "C", "C", "C", "C", "C", "C", "C", "C", "C", "C", "C", "C", "C", "C", "C", "C", "C", "C", "C", "C", "C", "C", "C", "C", "C", "C", "C", "C", "C", "C", "C", "C", "C", "C", "C", "C", "C", "C", "C", "C", "C", "C", "C", "C", "C", "C", "C", "C", "C", "C", "C", "C", "C", "C", "C", "C", "C", "C", "C", "C", "C", "C", "C", "C", "C", "C", "C", "C", "C", "C", "C", "C", "C", "C", "C", "C", "C", "C", "C", "C", "C", "C", "C", "C", "C", "C", "C", "C", "C", "H", "H", "H", "H", "H", "H", "H", "H", "H", "H", "H", "H", "S", "S", "S", "Mo", "S", "Mo", "Mo", "S", "S", "Mo", "Mo", "S", "S", "Mo", "S", "S", "Mo", "S", "S", "Mo", "Mo", "S", "S"], "cartesian_positions_angstrom": [[-4.111, -3.068, -16.322], [-4.863, -0.659, -16.06], [-5.753, -5.004, -15.837], [-6.566, -2.753, -15.31], [-7.171, -0.404, -15.242], [-4.183, 1.35, -14.866], [-4.62, -2.019, -14.124], [-7.227, -5.388, -14.061], [-7.42, -3.432, -13.057], [-1.386, 0.179, -12.841], [-6.299, 1.203, -10.337], [-5.044, -0.321, -10.342], [-3.783, 1.211, -10.338], [-7.566, -0.316, -10.344], [-2.522, -0.316, -10.331], [-5.047, 3.244, -10.335], [-5.05, -3.875, -10.34], [-6.307, -2.352, -10.343], [-3.783, -2.351, -10.341], [-6.306, -5.908, -10.335], [-8.824, -2.352, -10.341], [-7.56, -3.879, -10.332], [-2.524, -0.912, -9.418], [-5.045, -0.911, -9.425], [-1.265, -1.765, -9.421], [-3.785, -1.762, -9.423], [-5.044, 2.653, -9.419], [-3.792, -5.32, -9.426], [-3.788, 1.799, -9.419], [-6.306, -1.76, -9.427], [-5.05, -4.467, -9.424], [-7.567, -0.909, -9.428], [-7.566, -4.468, -9.415], [-6.308, -5.321, -9.417], [-2.527, 0.0, -8.187], [-3.782, -2.673, -8.189], [-6.304, 0.886, -8.187], [-3.784, 0.886, -8.188], [-5.044, -3.556, -8.19], [-5.045, 0.001, -8.192], [-6.302, -2.668, -8.191], [-2.526, -3.562, -8.192], [-8.823, -2.67, -8.192], [-1.27, 0.889, -8.185], [-7.562, -3.554, -8.185], [-0.011, 0.003, -8.186], [-1.268, -1.781, -6.924], [-6.301, -5.34, -6.924], [-3.785, -1.78, -6.925], [-3.785, 1.78, -6.924], [-3.787, -5.34, -6.926], [-5.043, -0.889, -6.927], [-6.301, -1.781, -6.925], [-2.525, -0.891, -6.924], [-5.044, -4.447, -6.925], [-7.56, -0.891, -6.926], [-7.56, -4.45, -6.925], [-5.044, 2.67, -6.924], [-1.268, 0.89, -5.666], [-5.04, -3.556, -5.666], [-5.044, -7.119, -5.666], [-5.041, -0.002, -5.666], [-3.78, -2.668, -5.665], [-6.301, -2.668, -5.664], [-2.526, -0.002, -5.666], [-2.523, -3.559, -5.669], [-6.297, 0.889, -5.665], [-8.82, -2.669, -5.665], [-3.783, 0.888, -5.666], [-7.561, -3.559, -5.666], [-7.557, -0.888, -4.409], [-2.517, -0.891, -4.406], [-5.038, 2.672, -4.408], [-5.041, -4.45, -4.409], [-6.301, -5.34, -4.406], [-6.3, -1.777, -4.404], [-5.038, -0.891, -4.406], [-7.558, -4.449, -4.406], [-3.778, -1.778, -4.406], [-1.26, -1.78, -4.406], [-3.781, -5.338, -4.405], [-3.781, 1.781, -4.407], [-7.553, -3.561, -3.147], [-3.777, 0.89, -3.147], [-5.036, -3.561, -3.147], [-1.259, 0.89, -3.147], [-5.036, 0.0, -3.147], [-6.294, -2.67, -3.147], [-7.553, 0.0, -3.147], [-8.812, -2.67, -3.147], [-2.518, 0.0, -3.147], [-3.777, -2.67, -3.147], [-5.036, 3.561, -3.147], [-6.294, 0.89, -3.147], [-6.294, -1.78, -1.888], [-7.553, -4.451, -1.888], [-3.777, -1.78, -1.888], [-5.036, -4.451, -1.888], [-3.777, 1.78, -1.888], [-5.036, -0.89, -1.888], [-1.259, -1.78, -1.888], [-7.553, -0.89, -1.888], [-6.294, -5.341, -1.888], [-2.518, -0.89, -1.888], [-8.812, -1.78, -1.888], [-5.036, 2.67, -1.888], [-5.036, 0.0, -0.629], [-6.294, -2.67, -0.629], [-2.518, 0.0, -0.629], [-3.777, -2.67, -0.629], [-7.553, -3.561, -0.629], [-3.777, 0.89, -0.629], [-5.036, 3.561, -0.629], [-6.294, 0.89, -0.629], [-5.036, -3.561, -0.629], [-1.259, 0.89, -0.629], [-7.553, 0.0, -0.629], [-8.812, -2.67, -0.629], [-3.777, 1.78, 0.629], [-5.036, -0.89, 0.629], [-6.294, -5.341, 0.629], [-2.518, -0.89, 0.629], [-6.294, -1.78, 0.629], [-7.553, -4.451, 0.629], [-8.812, -1.78, 0.629], [-5.036, 2.67, 0.629], [-3.777, -1.78, 0.629], [-5.036, -4.451, 0.629], [-6.294, 1.78, 0.629], [-7.553, -0.89, 0.629], [-7.553, -3.561, 1.888], [-3.777, 0.89, 1.888], [-5.036, -3.561, 1.888], [-1.259, 0.89, 1.888], [-5.036, 0.0, 1.888], [-6.294, -2.67, 1.888], [-7.553, 0.0, 1.888], [-8.812, -2.67, 1.888], [-2.518, 0.0, 1.888], [-3.777, -2.67, 1.888], [-5.036, 3.561, 1.888], [-6.294, 0.89, 1.888], [-6.294, -1.78, 3.147], [-7.553, -4.451, 3.147], [-3.777, -1.78, 3.147], [-5.036, -4.451, 3.147], [-3.777, 1.78, 3.147], [-5.036, -0.89, 3.147], [-6.294, 1.78, 3.147], [-7.553, -0.89, 3.147], [-6.294, -5.341, 3.147], [-2.518, -0.89, 3.147], [-8.812, -1.78, 3.147], [-5.036, 2.67, 3.147], [-6.289, -2.669, 4.408], [-5.034, -3.564, 4.409], [-3.776, -2.672, 4.403], [-2.522, -0.001, 4.408], [-5.032, -0.001, 4.409], [-7.552, -0.0, 4.407], [-5.034, -7.118, 4.405], [-6.291, 0.889, 4.405], [-8.807, -2.671, 4.408], [-7.548, -3.561, 4.408], [-3.776, 0.894, 4.41], [-1.262, 0.888, 4.407], [-2.516, -0.892, 5.668], [-3.774, -1.784, 5.662], [-7.549, -0.89, 5.665], [-1.255, -1.779, 5.663], [-6.29, -1.78, 5.668], [-8.81, -1.779, 5.666], [-3.775, 1.785, 5.67], [-5.03, -0.892, 5.667], [-7.55, -4.448, 5.671], [-5.033, 2.675, 5.666], [-5.034, -4.451, 5.67], [-6.292, -5.341, 5.666], [-7.548, 0.004, 6.924], [-6.287, 0.884, 6.921], [-3.778, 0.889, 6.929], [-2.519, 0.008, 6.926], [-3.771, -2.674, 6.922], [-5.03, -0.001, 6.931], [-7.548, -3.557, 6.934], [-6.289, -2.675, 6.929], [-5.029, -3.555, 6.928], [-8.809, -2.678, 6.924], [-1.26, 0.89, 6.929], [-10.073, -3.551, 6.926], [-7.551, -0.911, 8.151], [-5.03, -0.917, 8.158], [-1.256, -1.763, 8.148], [-6.292, -1.764, 8.161], [-3.78, 1.805, 8.156], [-2.512, -0.908, 8.153], [-7.553, -4.47, 8.163], [-3.768, -1.764, 8.149], [-3.775, -5.325, 8.154], [-6.292, -5.318, 8.158], [-5.031, -4.466, 8.158], [-5.037, 2.657, 8.154], [-6.296, 1.198, 9.061], [-7.552, -0.316, 9.064], [-3.774, 1.204, 9.066], [-7.555, -3.871, 9.074], [-5.029, -3.866, 9.069], [-2.511, -0.313, 9.067], [-6.292, -5.913, 9.073], [-5.033, -0.317, 9.069], [-3.769, -2.362, 9.06], [-6.287, -2.36, 9.075], [-5.026, 3.261, 9.062], [-8.809, -2.358, 9.07], [-3.313, -3.161, 11.539], [-9.094, -2.919, 11.989], [-5.86, -1.192, 12.675], [-6.489, 1.155, 12.847], [-2.397, -0.232, 13.16], [-8.302, -1.34, 13.191], [-3.815, -2.184, 13.736], [-4.688, 1.732, 14.296], [-5.143, -4.154, 14.432], [-6.088, -0.212, 14.956], [-1.794, -1.319, 15.251], [-7.545, -2.101, 15.427], [-4.074, -1.114, 15.993], [-3.484, -3.465, 16.009], [-5.77, -6.59, 16.448], [-6.552, 0.742, 17.212], [-8.807, -2.472, 17.626], [-8.264, -4.799, 17.596], [-4.654, -3.829, 18.114], [-5.49, 2.589, 18.397], [-6.245, -5.661, 18.683], [-7.009, -1.939, 19.1], [-2.555, -0.422, 19.448]]}}, {"contact_face": "(01-12)", "contact_strains_percent": [-4.7, -5.7], "area_angstrom2": 53.8, "formula": "C180H24Mo18S26", "electron_barrier_eV": 4.9, "hole_barrier_eV": 0.39, "interface_energy_J_per_m2": -0.14, "rough_electron_barriers_at_the_semiconductors_upper_and_lower_faces_from_the_field_in_its_middle_eV": [4.99, 4.82], "k_mesh": [4, 4, 1], "largest_force_eV_per_angstrom": 0.145, "relaxation_settled": true, "thickest_mixed_layer_angstrom": 0.0, "contact_atoms": 44, "contact_atoms_over_3.6_angstrom_from_the_semiconductors": 44, "structure_from_the_learned_potential": {"lattice_angstrom": [[-5.035, 3.561, 0.0], [-5.035, -7.121, 0.0], [-0.439, 2.992, 39.575]], "species": ["S", "S", "Mo", "Mo", "S", "S", "Mo", "Mo", "S", "S", "S", "H", "H", "H", "H", "H", "H", "H", "H", "H", "H", "H", "H", "C", "C", "C", "C", "C", "C", "C", "C", "C", "C", "C", "C", "C", "C", "C", "C", "C", "C", "C", "C", "C", "C", "C", "C", "C", "C", "C", "C", "C", "C", "C", "C", "C", "C", "C", "C", "C", "C", "C", "C", "C", "C", "C", "C", "C", "C", "C", "C", "C", "C", "C", "C", "C", "C", "C", "C", "C", "C", "C", "C", "C", "C", "C", "C", "C", "C", "C", "C", "C", "C", "C", "C", "C", "C", "C", "C", "C", "C", "C", "C", "C", "C", "C", "C", "C", "C", "C", "C", "C", "C", "C", "C", "C", "C", "C", "C", "C", "C", "C", "C", "C", "C", "C", "C", "C", "C", "C", "C", "C", "C", "C", "C", "C", "C", "C", "C", "C", "C", "C", "C", "C", "C", "C", "C", "C", "C", "C", "C", "C", "C", "C", "C", "C", "C", "C", "C", "C", "C", "C", "C", "C", "C", "C", "C", "C", "C", "C", "C", "C", "C", "C", "C", "C", "C", "C", "C", "C", "C", "C", "C", "C", "C", "C", "C", "C", "C", "C", "C", "C", "C", "C", "C", "C", "C", "C", "C", "C", "C", "C", "C", "H", "H", "H", "H", "H", "H", "H", "H", "H", "H", "H", "H", "S", "S", "S", "Mo", "Mo", "S", "S", "Mo", "Mo", "S", "S", "Mo", "Mo", "S", "S", "S", "S", "Mo", "Mo", "S", "S", "Mo", "Mo", "S", "S", "Mo", "Mo", "S", "S", "S", "S", "Mo", "Mo"], "cartesian_positions_angstrom": [[-2.067, -2.737, -16.576], [-5.136, -1.964, -16.256], [-7.489, -1.518, -15.989], [-6.009, -4.214, -15.605], [-8.349, -3.827, -15.302], [-1.322, 0.541, -15.106], [-3.668, -3.115, -14.768], [-4.357, -5.549, -14.21], [-7.177, -1.125, -13.493], [-5.498, -3.706, -13.23], [-2.154, -2.657, -13.01], [-5.041, -0.313, -10.318], [-7.549, -3.874, -10.321], [-7.553, -0.314, -10.326], [-2.511, -0.308, -10.317], [-5.032, -3.875, -10.328], [-6.294, 1.2, -10.32], [-3.771, -2.352, -10.325], [-3.783, 1.198, -10.32], [-6.289, -2.359, -10.33], [-5.04, 3.253, -10.324], [-6.294, -5.913, -10.327], [-8.809, -2.356, -10.322], [-5.036, -0.913, -9.406], [-7.551, -0.909, -9.411], [-2.513, -0.908, -9.405], [-1.257, -1.765, -9.407], [-5.035, -4.467, -9.411], [-7.558, -4.472, -9.408], [-3.773, -1.76, -9.408], [-3.782, 1.797, -9.408], [-6.294, -1.767, -9.414], [-5.038, 2.655, -9.411], [-3.776, -5.32, -9.409], [-6.295, -5.32, -9.411], [-2.518, 0.005, -8.179], [-5.036, 0.006, -8.182], [-5.034, -3.56, -8.18], [-6.296, 0.888, -8.177], [-3.778, -2.671, -8.179], [-2.52, -3.557, -8.183], [-6.292, -2.674, -8.181], [-8.809, -2.672, -8.182], [-7.552, -3.556, -8.183], [-3.776, 0.888, -8.178], [-1.259, 0.887, -8.183], [0.002, 0.007, -8.182], [-1.258, -1.78, -6.919], [-2.516, -0.887, -6.918], [-5.035, -0.888, -6.924], [-5.034, -4.452, -6.919], [-8.81, -1.782, -6.921], [-3.775, -1.779, -6.92], [-6.294, -1.78, -6.923], [-7.554, -4.448, -6.924], [-6.295, -5.341, -6.923], [-7.553, -0.887, -6.924], [-3.778, 1.781, -6.92], [-5.036, 2.674, -6.924], [-6.294, 0.891, -5.662], [-2.516, 0.0, -5.658], [-5.036, -3.562, -5.661], [-5.035, -0.002, -5.664], [-7.553, -3.562, -5.663], [-1.257, 0.892, -5.662], [-8.812, -2.669, -5.662], [-3.778, -2.668, -5.661], [-2.519, -3.561, -5.664], [0.001, -0.0, -5.665], [-6.294, -2.67, -5.665], [-3.777, 0.89, -5.664], [-1.256, -1.779, -4.404], [-5.036, -4.452, -4.404], [-2.518, -0.892, -4.402], [-5.039, -0.889, -4.405], [-7.553, -4.451, -4.405], [-6.295, -5.341, -4.403], [-8.811, -1.78, -4.403], [-7.553, -0.888, -4.405], [-6.295, -1.781, -4.405], [-3.78, -1.778, -4.404], [-5.034, 2.673, -4.406], [-3.777, 1.78, -4.405], [-7.553, -3.561, -3.147], [-3.777, 0.89, -3.147], [-5.036, -3.561, -3.147], [-1.259, 0.89, -3.147], [-5.036, 0.0, -3.147], [-6.294, -2.67, -3.147], [-7.553, 0.0, -3.147], [-8.812, -2.67, -3.147], [-2.518, 0.0, -3.147], [-3.777, -2.67, -3.147], [-5.036, 3.561, -3.147], [-6.294, 0.89, -3.147], [-6.294, -1.78, -1.888], [-7.553, -4.451, -1.888], [-3.777, -1.78, -1.888], [-5.036, -4.451, -1.888], [-3.777, 1.78, -1.888], [-5.036, -0.89, -1.888], [-1.259, -1.78, -1.888], [-7.553, -0.89, -1.888], [-6.294, -5.341, -1.888], [-2.518, -0.89, -1.888], [-8.812, -1.78, -1.888], [-5.036, 2.67, -1.888], [-5.036, 0.0, -0.629], [-6.294, -2.67, -0.629], [-2.518, 0.0, -0.629], [-3.777, -2.67, -0.629], [-7.553, -3.561, -0.629], [-3.777, 0.89, -0.629], [-5.036, 3.561, -0.629], [-6.294, 0.89, -0.629], [-5.036, -3.561, -0.629], [-1.259, 0.89, -0.629], [-7.553, 0.0, -0.629], [-8.812, -2.67, -0.629], [-3.777, 1.78, 0.629], [-5.036, -0.89, 0.629], [-6.294, -5.341, 0.629], [-2.518, -0.89, 0.629], [-6.294, -1.78, 0.629], [-7.553, -4.451, 0.629], [-8.812, -1.78, 0.629], [-5.036, 2.67, 0.629], [-3.777, -1.78, 0.629], [-5.036, -4.451, 0.629], [-6.294, 1.78, 0.629], [-7.553, -0.89, 0.629], [-7.553, -3.561, 1.888], [-3.777, 0.89, 1.888], [-5.036, -3.561, 1.888], [-1.259, 0.89, 1.888], [-5.036, 0.0, 1.888], [-6.294, -2.67, 1.888], [-7.553, 0.0, 1.888], [-8.812, -2.67, 1.888], [-2.518, 0.0, 1.888], [-3.777, -2.67, 1.888], [-5.036, 3.561, 1.888], [-6.294, 0.89, 1.888], [-6.294, -1.78, 3.147], [-7.553, -4.451, 3.147], [-3.777, -1.78, 3.147], [-5.036, -4.451, 3.147], [-3.777, 1.78, 3.147], [-5.036, -0.89, 3.147], [-6.294, 1.78, 3.147], [-7.553, -0.89, 3.147], [-6.294, -5.341, 3.147], [-2.518, -0.89, 3.147], [-8.812, -1.78, 3.147], [-5.036, 2.67, 3.147], [-8.814, -2.67, 4.404], [-7.556, -3.56, 4.405], [-3.778, 0.89, 4.404], [-1.261, 0.892, 4.406], [-5.034, -3.561, 4.403], [-6.295, -2.672, 4.404], [-2.518, 0.0, 4.404], [-2.518, -3.563, 4.404], [-6.297, 0.89, 4.405], [-3.776, -2.67, 4.404], [-5.038, -7.12, 4.403], [-5.038, 0.001, 4.404], [-7.557, -4.448, 5.662], [-5.036, -4.452, 5.661], [-6.298, -5.337, 5.661], [-3.776, -5.341, 5.661], [-3.78, -1.778, 5.66], [-3.78, 1.783, 5.662], [-2.52, -0.889, 5.661], [-5.038, 2.676, 5.663], [-1.26, -1.777, 5.66], [-7.552, -0.892, 5.662], [-6.293, -1.782, 5.661], [-5.038, -0.886, 5.662], [-3.776, -2.67, 6.918], [-0.004, 0.007, 6.923], [-3.779, 0.892, 6.919], [-5.035, -3.558, 6.918], [-6.299, -6.23, 6.92], [-7.554, -3.555, 6.92], [-8.814, -2.671, 6.922], [-2.522, 0.002, 6.922], [-7.555, 0.003, 6.919], [-6.294, -2.672, 6.922], [-5.037, 0.006, 6.922], [-6.297, 0.89, 6.919], [-3.777, -1.76, 8.143], [-5.038, 2.656, 8.151], [-7.56, -0.909, 8.147], [-5.034, -0.908, 8.149], [-3.778, 1.805, 8.147], [-6.297, -5.319, 8.15], [-7.554, -4.464, 8.151], [-5.04, -4.465, 8.151], [-6.295, -1.756, 8.148], [-3.785, -5.32, 8.15], [-1.26, -1.758, 8.149], [-2.52, -0.908, 8.152], [-5.03, 3.254, 9.064], [-3.772, -2.353, 9.055], [-7.56, -0.317, 9.064], [-3.774, 1.205, 9.058], [-7.556, -3.87, 9.067], [-5.033, -3.868, 9.065], [-6.298, -5.915, 9.065], [-2.522, -0.324, 9.074], [-6.301, 1.204, 9.063], [-8.818, -2.354, 9.065], [-5.03, -0.323, 9.071], [-6.294, -2.347, 9.066], [-3.966, -2.296, 11.637], [-3.378, 1.317, 11.731], [-7.121, -1.343, 11.906], [-5.006, -0.294, 12.533], [-5.728, -2.82, 13.186], [-2.907, 0.657, 13.646], [-6.168, 1.444, 13.679], [-3.494, -1.744, 13.977], [-6.956, -0.851, 14.34], [-4.278, -4.036, 14.656], [-7.392, -3.24, 14.903], [-4.791, 0.286, 15.254], [-5.379, -2.254, 15.913], [-3.226, -1.305, 16.333], [-6.084, -6.022, 16.434], [-6.596, -0.342, 16.702], [-4.461, 2.085, 16.83], [-7.323, -4.11, 17.186], [-2.89, 0.502, 17.874], [-5.354, -3.117, 18.247], [-8.411, -2.356, 18.438], [-5.698, -5.476, 18.751], [-4.204, 2.542, 19.191], [-1.49, -0.586, 19.491], [-4.544, 0.167, 19.687], [-7.019, -3.434, 20.07], [-2.572, 1.166, 20.742], [-5.444, -4.997, 21.105], [-3.255, -2.607, 21.253], [-8.845, -4.045, 21.515], [-6.701, -1.622, 21.609], [-4.517, -0.702, 21.974], [-5.129, -3.184, 22.695]]}, "structure_relaxed_in_r2scan": {"lattice_angstrom": [[-5.035, 3.561, 0.0], [-5.035, -7.121, 0.0], [-0.489, 3.105, 39.543]], "species": ["S", "S", "Mo", "Mo", "S", "S", "Mo", "Mo", "S", "S", "S", "H", "H", "H", "H", "H", "H", "H", "H", "H", "H", "H", "H", "C", "C", "C", "C", "C", "C", "C", "C", "C", "C", "C", "C", "C", "C", "C", "C", "C", "C", "C", "C", "C", "C", "C", "C", "C", "C", "C", "C", "C", "C", "C", "C", "C", "C", "C", "C", "C", "C", "C", "C", "C", "C", "C", "C", "C", "C", "C", "C", "C", "C", "C", "C", "C", "C", "C", "C", "C", "C", "C", "C", "C", "C", "C", "C", "C", "C", "C", "C", "C", "C", "C", "C", "C", "C", "C", "C", "C", "C", "C", "C", "C", "C", "C", "C", "C", "C", "C", "C", "C", "C", "C", "C", "C", "C", "C", "C", "C", "C", "C", "C", "C", "C", "C", "C", "C", "C", "C", "C", "C", "C", "C", "C", "C", "C", "C", "C", "C", "C", "C", "C", "C", "C", "C", "C", "C", "C", "C", "C", "C", "C", "C", "C", "C", "C", "C", "C", "C", "C", "C", "C", "C", "C", "C", "C", "C", "C", "C", "C", "C", "C", "C", "C", "C", "C", "C", "C", "C", "C", "C", "C", "C", "C", "C", "C", "C", "C", "C", "C", "C", "C", "C", "C", "C", "C", "C", "C", "C", "C", "C", "C", "H", "H", "H", "H", "H", "H", "H", "H", "H", "H", "H", "H", "S", "S", "S", "Mo", "Mo", "S", "S", "Mo", "Mo", "S", "S", "Mo", "Mo", "S", "S", "S", "S", "Mo", "Mo", "S", "S", "Mo", "Mo", "S", "S", "Mo", "Mo", "S", "S", "S", "S", "Mo", "Mo"], "cartesian_positions_angstrom": [[-2.18, -2.83, -16.45], [-5.169, -1.959, -16.179], [-7.553, -1.608, -15.84], [-6.035, -4.209, -15.494], [-8.42, -3.882, -15.172], [-1.383, 0.525, -14.999], [-3.749, -3.101, -14.63], [-4.449, -5.574, -14.094], [-7.286, -1.171, -13.407], [-5.554, -3.69, -13.141], [-2.27, -2.629, -12.879], [-5.034, -0.324, -10.328], [-7.543, -3.882, -10.329], [-7.549, -0.319, -10.325], [-2.513, -0.328, -10.33], [-5.03, -3.873, -10.327], [-6.289, 1.198, -10.323], [-3.775, -2.356, -10.329], [-3.765, 1.195, -10.329], [-6.295, -2.361, -10.331], [-5.034, 3.234, -10.33], [-6.283, -5.914, -10.331], [-8.81, -2.352, -10.331], [-5.036, -0.916, -9.411], [-7.551, -0.912, -9.41], [-2.512, -0.917, -9.412], [-1.252, -1.769, -9.411], [-5.031, -4.464, -9.411], [-7.546, -4.475, -9.414], [-3.775, -1.764, -9.413], [-3.768, 1.79, -9.415], [-6.296, -1.769, -9.415], [-5.028, 2.644, -9.412], [-3.776, -5.322, -9.413], [-6.284, -5.324, -9.413], [-2.511, -0.001, -8.183], [-5.034, -0.001, -8.181], [-5.032, -3.556, -8.178], [-6.292, 0.882, -8.179], [-3.772, -2.676, -8.181], [-2.516, -3.56, -8.18], [-6.293, -2.677, -8.18], [-8.808, -2.675, -8.184], [-7.552, -3.561, -8.183], [-3.772, 0.878, -8.182], [-1.252, 0.883, -8.182], [0.006, -0.002, -8.181], [-1.252, -1.784, -6.92], [-2.512, -0.895, -6.921], [-5.034, -0.895, -6.92], [-5.032, -4.452, -6.919], [-8.81, -1.784, -6.921], [-3.774, -1.781, -6.921], [-6.294, -1.783, -6.92], [-7.548, -4.454, -6.921], [-6.289, -5.344, -6.921], [-7.552, -0.892, -6.92], [-3.77, 1.775, -6.922], [-5.028, 2.666, -6.919], [-6.292, 0.886, -5.662], [-2.514, -0.003, -5.664], [-5.034, -3.56, -5.661], [-5.033, -0.001, -5.664], [-7.552, -3.563, -5.663], [-1.257, 0.886, -5.662], [-8.81, -2.674, -5.662], [-3.775, -2.671, -5.662], [-2.517, -3.561, -5.662], [0.002, -0.001, -5.663], [-6.294, -2.673, -5.661], [-3.773, 0.885, -5.664], [-1.256, -1.782, -4.406], [-5.033, -4.453, -4.403], [-2.514, -0.894, -4.405], [-5.034, -0.893, -4.405], [-7.55, -4.454, -4.403], [-6.291, -5.341, -4.407], [-8.81, -1.78, -4.406], [-7.552, -0.892, -4.404], [-6.293, -1.779, -4.405], [-3.775, -1.78, -4.404], [-5.032, 2.668, -4.405], [-3.774, 1.779, -4.408], [-7.553, -3.561, -3.147], [-3.777, 0.89, -3.147], [-5.036, -3.561, -3.147], [-1.259, 0.89, -3.147], [-5.036, 0.0, -3.147], [-6.294, -2.67, -3.147], [-7.553, 0.0, -3.147], [-8.812, -2.67, -3.147], [-2.518, 0.0, -3.147], [-3.777, -2.67, -3.147], [-5.036, 3.561, -3.147], [-6.294, 0.89, -3.147], [-6.294, -1.78, -1.888], [-7.553, -4.451, -1.888], [-3.777, -1.78, -1.888], [-5.036, -4.451, -1.888], [-3.777, 1.78, -1.888], [-5.036, -0.89, -1.888], [-1.259, -1.78, -1.888], [-7.553, -0.89, -1.888], [-6.294, -5.341, -1.888], [-2.518, -0.89, -1.888], [-8.812, -1.78, -1.888], [-5.036, 2.67, -1.888], [-5.036, 0.0, -0.629], [-6.294, -2.67, -0.629], [-2.518, 0.0, -0.629], [-3.777, -2.67, -0.629], [-7.553, -3.561, -0.629], [-3.777, 0.89, -0.629], [-5.036, 3.561, -0.629], [-6.294, 0.89, -0.629], [-5.036, -3.561, -0.629], [-1.259, 0.89, -0.629], [-7.553, 0.0, -0.629], [-8.812, -2.67, -0.629], [-3.777, 1.78, 0.629], [-5.036, -0.89, 0.629], [-6.294, -5.341, 0.629], [-2.518, -0.89, 0.629], [-6.294, -1.78, 0.629], [-7.553, -4.451, 0.629], [-8.812, -1.78, 0.629], [-5.036, 2.67, 0.629], [-3.777, -1.78, 0.629], [-5.036, -4.451, 0.629], [-6.294, 1.78, 0.629], [-7.553, -0.89, 0.629], [-7.553, -3.561, 1.888], [-3.777, 0.89, 1.888], [-5.036, -3.561, 1.888], [-1.259, 0.89, 1.888], [-5.036, 0.0, 1.888], [-6.294, -2.67, 1.888], [-7.553, 0.0, 1.888], [-8.812, -2.67, 1.888], [-2.518, 0.0, 1.888], [-3.777, -2.67, 1.888], [-5.036, 3.561, 1.888], [-6.294, 0.89, 1.888], [-6.294, -1.78, 3.147], [-7.553, -4.451, 3.147], [-3.777, -1.78, 3.147], [-5.036, -4.451, 3.147], [-3.777, 1.78, 3.147], [-5.036, -0.89, 3.147], [-6.294, 1.78, 3.147], [-7.553, -0.89, 3.147], [-6.294, -5.341, 3.147], [-2.518, -0.89, 3.147], [-8.812, -1.78, 3.147], [-5.036, 2.67, 3.147], [-8.811, -2.672, 4.406], [-7.553, -3.56, 4.406], [-3.776, 0.888, 4.405], [-1.259, 0.888, 4.405], [-5.038, -3.56, 4.405], [-6.295, -2.67, 4.407], [-2.518, 0.0, 4.406], [-2.521, -3.558, 4.405], [-6.295, 0.889, 4.405], [-3.78, -2.672, 4.404], [-5.036, -7.121, 4.407], [-5.037, 0.002, 4.405], [-7.554, -4.454, 5.662], [-5.037, -4.452, 5.662], [-6.295, -5.342, 5.662], [-3.777, -5.338, 5.661], [-3.779, -1.78, 5.66], [-3.777, 1.779, 5.663], [-2.52, -0.892, 5.662], [-5.036, 2.667, 5.663], [-1.262, -1.78, 5.663], [-7.553, -0.889, 5.662], [-6.296, -1.778, 5.664], [-5.036, -0.89, 5.662], [-3.782, -2.676, 6.917], [0.0, 0.003, 6.923], [-3.778, 0.882, 6.92], [-5.042, -3.556, 6.92], [-6.294, -6.237, 6.921], [-7.556, -3.558, 6.921], [-8.812, -2.675, 6.92], [-2.518, 0.004, 6.921], [-7.558, 0.007, 6.92], [-6.299, -2.674, 6.922], [-5.038, 0.004, 6.922], [-6.296, 0.884, 6.921], [-3.781, -1.762, 8.143], [-5.036, 2.648, 8.151], [-7.556, -0.905, 8.15], [-5.039, -0.91, 8.15], [-3.779, 1.795, 8.149], [-6.295, -5.323, 8.152], [-7.556, -4.473, 8.15], [-5.037, -4.469, 8.151], [-6.299, -1.76, 8.151], [-3.778, -5.321, 8.15], [-1.262, -1.764, 8.153], [-2.521, -0.912, 8.149], [-5.033, 3.24, 9.067], [-3.779, -2.36, 9.052], [-7.555, -0.315, 9.067], [-3.774, 1.2, 9.063], [-7.555, -3.88, 9.066], [-5.035, -3.875, 9.066], [-6.297, -5.917, 9.066], [-2.523, -0.325, 9.069], [-6.3, 1.204, 9.069], [-8.81, -2.353, 9.066], [-5.033, -0.321, 9.069], [-6.299, -2.348, 9.07], [-3.95, -2.348, 11.698], [-3.384, 1.268, 11.717], [-7.004, -1.348, 11.922], [-4.941, -0.31, 12.553], [-5.68, -2.878, 13.234], [-2.833, 0.549, 13.696], [-6.11, 1.377, 13.716], [-3.45, -1.817, 14.04], [-6.863, -0.889, 14.379], [-4.227, -4.124, 14.686], [-7.273, -3.277, 14.971], [-4.687, 0.247, 15.289], [-5.3, -2.325, 15.999], [-3.166, -1.367, 16.408], [-6.106, -6.044, 16.525], [-6.502, -0.431, 16.747], [-4.488, 2.055, 16.898], [-7.344, -4.134, 17.221], [-2.924, 0.485, 17.933], [-5.407, -3.166, 18.32], [-8.434, -2.347, 18.483], [-5.734, -5.512, 18.848], [-4.215, 2.577, 19.253], [-1.518, -0.603, 19.597], [-4.557, 0.196, 19.751], [-7.033, -3.432, 20.148], [-2.614, 1.16, 20.847], [-5.499, -5.002, 21.226], [-3.372, -2.571, 21.364], [-8.861, -4.041, 21.579], [-6.815, -1.602, 21.697], [-4.647, -0.647, 22.029], [-5.254, -3.15, 22.755]]}}, {"contact_face": "(01-12)", "contact_strains_percent": [-4.7, -5.7], "area_angstrom2": 53.8, "formula": "C180H24Mo18S26", "electron_barrier_eV": 4.9, "hole_barrier_eV": 0.39, "interface_energy_J_per_m2": -0.24, "rough_electron_barriers_at_the_semiconductors_upper_and_lower_faces_from_the_field_in_its_middle_eV": [4.97, 4.83], "k_mesh": [4, 4, 1], "largest_force_eV_per_angstrom": 0.199, "relaxation_settled": true, "thickest_mixed_layer_angstrom": 0.0, "contact_atoms": 44, "contact_atoms_over_3.6_angstrom_from_the_semiconductors": 43, "structure_from_the_learned_potential": {"lattice_angstrom": [[5.035, 3.561, 0.0], [-5.035, 7.121, 0.0], [2.118, -0.808, 41.235]], "species": ["S", "S", "Mo", "Mo", "S", "S", "Mo", "Mo", "S", "S", "S", "H", "H", "H", "H", "H", "H", "H", "H", "H", "H", "H", "H", "C", "C", "C", "C", "C", "C", "C", "C", "C", "C", "C", "C", "C", "C", "C", "C", "C", "C", "C", "C", "C", "C", "C", "C", "C", "C", "C", "C", "C", "C", "C", "C", "C", "C", "C", "C", "C", "C", "C", "C", "C", "C", "C", "C", "C", "C", "C", "C", "C", "C", "C", "C", "C", "C", "C", "C", "C", "C", "C", "C", "C", "C", "C", "C", "C", "C", "C", "C", "C", "C", "C", "C", "C", "C", "C", "C", "C", "C", "C", "C", "C", "C", "C", "C", "C", "C", "C", "C", "C", "C", "C", "C", "C", "C", "C", "C", "C", "C", "C", "C", "C", "C", "C", "C", "C", "C", "C", "C", "C", "C", "C", "C", "C", "C", "C", "C", "C", "C", "C", "C", "C", "C", "C", "C", "C", "C", "C", "C", "C", "C", "C", "C", "C", "C", "C", "C", "C", "C", "C", "C", "C", "C", "C", "C", "C", "C", "C", "C", "C", "C", "C", "C", "C", "C", "C", "C", "C", "C", "C", "C", "C", "C", "C", "C", "C", "C", "C", "C", "C", "C", "C", "C", "C", "C", "C", "C", "C", "C", "C", "C", "H", "H", "H", "H", "H", "H", "H", "H", "H", "H", "H", "H", "S", "S", "S", "Mo", "Mo", "S", "S", "Mo", "Mo", "S", "S", "Mo", "Mo", "S", "S", "S", "S", "Mo", "Mo", "S", "S", "Mo", "Mo", "S", "S", "Mo", "Mo", "S", "S", "S", "S", "Mo", "Mo"], "cartesian_positions_angstrom": [[-0.964, 3.063, -17.184], [0.831, 5.768, -16.908], [-3.076, 4.302, -16.615], [-1.073, 7.278, -16.217], [0.152, 9.38, -15.901], [1.84, 1.311, -15.893], [-0.842, 4.784, -15.49], [-3.046, 6.516, -14.469], [-2.754, 4.102, -14.186], [-0.738, 6.561, -13.883], [-3.844, 7.462, -12.711], [1.258, 8.331, -10.329], [0.009, 3.244, -10.324], [0.001, 6.812, -10.324], [-1.26, 4.768, -10.324], [2.519, 3.244, -10.32], [-2.522, 6.807, -10.328], [3.785, 4.759, -10.319], [2.524, 6.81, -10.33], [-1.264, 8.321, -10.323], [1.262, 4.76, -10.319], [1.263, 1.203, -10.313], [0.003, 10.374, -10.316], [-3.776, 5.362, -9.411], [-0.001, 6.216, -9.409], [-1.256, 1.798, -9.406], [2.521, 6.214, -9.414], [-1.259, 5.362, -9.408], [0.002, 2.652, -9.407], [-2.518, 6.216, -9.412], [1.259, 5.361, -9.408], [2.52, 2.647, -9.406], [-1.255, 8.916, -9.407], [0.0, 9.778, -9.405], [1.26, 1.799, -9.403], [1.259, 8.008, -8.183], [2.517, 7.123, -8.182], [0.002, 7.126, -8.18], [3.775, 4.444, -8.179], [2.517, 3.559, -8.18], [0.003, 3.562, -8.179], [-1.258, 4.444, -8.183], [1.262, 4.449, -8.178], [-2.515, 7.119, -8.18], [-1.258, 8.006, -8.177], [-5.032, 7.126, -8.177], [1.264, 0.888, -8.179], [1.262, 8.899, -6.922], [-1.257, 1.776, -6.922], [2.52, 6.229, -6.924], [-0.0, 2.672, -6.917], [-1.254, 5.336, -6.922], [0.0, 6.234, -6.922], [-1.256, 8.899, -6.919], [1.258, 5.34, -6.919], [2.518, 2.666, -6.922], [0.002, 9.791, -6.922], [1.258, 1.776, -6.92], [-2.513, 6.229, -6.921], [-0.002, -0.004, -5.661], [-2.516, 3.555, -5.664], [-1.26, 4.449, -5.663], [0.003, 7.123, -5.663], [-1.259, 8.009, -5.662], [1.264, 8.011, -5.663], [2.518, 3.555, -5.664], [0.001, 3.562, -5.661], [3.775, 4.449, -5.662], [1.262, 4.448, -5.663], [-2.517, 7.118, -5.663], [-3.778, 8.008, -5.662], [-0.001, 9.787, -4.404], [-2.518, 6.23, -4.404], [2.518, 2.668, -4.404], [-1.259, 5.342, -4.407], [2.518, 6.228, -4.405], [-1.26, 8.9, -4.406], [-3.776, 5.341, -4.404], [-0.0, 2.668, -4.406], [0.0, 6.23, -4.406], [-1.258, 1.78, -4.404], [1.258, 1.78, -4.406], [1.258, 5.341, -4.408], [-2.518, 7.121, -3.147], [1.259, 8.011, -3.147], [2.518, 3.561, -3.147], [-3.777, 8.011, -3.147], [0.0, 3.561, -3.147], [3.777, 4.451, -3.147], [0.0, 7.121, -3.147], [-1.259, 4.451, -3.147], [0.0, 0.0, -3.147], [-1.259, 8.011, -3.147], [-2.518, 3.561, -3.147], [1.259, 4.451, -3.147], [-1.259, 8.902, -1.888], [-2.518, 6.231, -1.888], [3.777, 5.341, -1.888], [2.518, 2.67, -1.888], [1.259, 5.341, -1.888], [0.0, 2.67, -1.888], [-3.777, 5.341, -1.888], [0.0, 6.231, -1.888], [1.259, 1.78, -1.888], [0.0, 9.792, -1.888], [-1.259, 5.341, -1.888], [2.518, 6.231, -1.888], [0.0, 0.0, -0.629], [-1.259, 8.011, -0.629], [0.0, 3.561, -0.629], [3.777, 4.451, -0.629], [-2.518, 3.561, -0.629], [1.259, 4.451, -0.629], [-2.518, 7.121, -0.629], [1.259, 8.011, -0.629], [2.518, 3.561, -0.629], [1.259, 0.89, -0.629], [0.0, 7.121, -0.629], [-1.259, 4.451, -0.629], [1.259, 1.78, 0.629], [0.0, 9.792, 0.629], [1.259, 5.341, 0.629], [0.0, 2.67, 0.629], [-1.259, 5.341, 0.629], [2.518, 6.231, 0.629], [-1.259, 8.902, 0.629], [-2.518, 6.231, 0.629], [-1.259, 1.78, 0.629], [2.518, 2.67, 0.629], [-3.777, 5.341, 0.629], [0.0, 6.231, 0.629], [2.518, 3.561, 1.888], [1.259, 0.89, 1.888], [-2.518, 3.561, 1.888], [1.259, 4.451, 1.888], [0.0, 7.121, 1.888], [-1.259, 4.451, 1.888], [0.0, 0.0, 1.888], [-1.259, 8.011, 1.888], [0.0, 3.561, 1.888], [3.777, 4.451, 1.888], [-2.518, 7.121, 1.888], [1.259, 8.011, 1.888], [-1.259, 1.78, 3.147], [2.518, 2.67, 3.147], [-1.259, 5.341, 3.147], [2.518, 6.231, 3.147], [-3.777, 5.341, 3.147], [0.0, 6.231, 3.147], [1.259, 1.78, 3.147], [0.0, 9.792, 3.147], [1.259, 5.341, 3.147], [0.0, 2.67, 3.147], [-1.259, 8.902, 3.147], [-2.518, 6.231, 3.147], [-2.523, 7.123, 4.407], [-0.006, 0.005, 4.402], [1.258, 4.452, 4.408], [-3.782, 8.011, 4.405], [3.772, 4.454, 4.403], [-0.001, 3.564, 4.407], [-0.006, 7.119, 4.406], [2.515, 3.564, 4.404], [-2.526, 3.559, 4.407], [-1.263, 8.01, 4.408], [-1.266, 4.448, 4.405], [1.25, 8.011, 4.41], [-0.01, 9.797, 5.659], [-2.529, 6.233, 5.663], [1.255, 1.783, 5.66], [2.514, 6.229, 5.668], [2.513, 2.675, 5.66], [-1.26, 1.779, 5.664], [-0.008, 6.232, 5.667], [-1.266, 8.905, 5.662], [-0.005, 2.672, 5.664], [-1.27, 5.342, 5.666], [-3.788, 5.346, 5.665], [1.251, 5.344, 5.664], [-1.265, 8.009, 6.918], [2.507, 3.565, 6.916], [-2.527, 7.124, 6.923], [-3.788, 8.011, 6.921], [-2.53, 3.562, 6.929], [1.248, 8.014, 6.924], [-5.045, 7.124, 6.919], [-1.27, 4.45, 6.928], [-0.011, 3.562, 6.926], [-0.007, 7.123, 6.926], [3.767, 4.45, 6.921], [1.246, 4.452, 6.922], [2.502, 2.652, 8.136], [-1.274, 8.924, 8.147], [-2.533, 6.214, 8.155], [1.245, 1.803, 8.147], [-1.276, 5.359, 8.16], [-0.013, 2.653, 8.157], [-3.791, 5.364, 8.155], [-1.269, 1.798, 8.152], [2.508, 6.21, 8.158], [-0.013, 9.773, 8.147], [1.244, 5.364, 8.152], [-0.018, 6.21, 8.154], [2.512, 3.244, 9.048], [-2.532, 6.816, 9.065], [-0.013, 10.371, 9.06], [-0.012, 6.798, 9.076], [1.247, 1.217, 9.068], [-1.277, 8.332, 9.065], [-1.276, 4.767, 9.077], [1.242, 8.331, 9.072], [-0.003, 3.249, 9.072], [3.764, 4.768, 9.07], [2.511, 6.795, 9.081], [1.244, 4.772, 9.069], [2.428, 3.647, 11.486], [-0.692, 4.533, 12.642], [1.33, 7.0, 12.955], [1.613, 4.587, 13.247], [-0.588, 6.309, 14.252], [1.764, 2.657, 14.654], [3.458, 5.278, 14.665], [-0.357, 3.816, 14.98], [1.654, 6.795, 15.38], [-2.255, 5.331, 15.671], [-0.457, 8.032, 15.944], [1.934, 4.386, 16.33], [-0.232, 5.796, 16.937], [-0.084, 3.443, 17.367], [-3.553, 7.744, 17.444], [1.966, 6.35, 17.755], [3.536, 3.507, 17.876], [-1.341, 8.265, 18.22], [1.522, 2.544, 18.908], [-1.081, 6.076, 19.268], [0.667, 8.702, 19.473], [-3.186, 7.185, 19.769], [3.881, 3.107, 20.226], [0.033, 1.589, 20.522], [1.774, 4.214, 20.724], [-0.827, 7.745, 21.085], [2.038, 2.024, 21.776], [-2.838, 6.786, 22.123], [-1.274, 3.936, 22.243], [-0.785, 9.669, 22.551], [0.779, 6.843, 22.632], [0.926, 4.491, 23.056], [-1.244, 5.898, 23.668]]}, "structure_relaxed_in_r2scan": {"lattice_angstrom": [[5.035, 3.561, 0.0], [-5.035, 7.121, 0.0], [2.176, -0.771, 41.319]], "species": ["S", "S", "Mo", "Mo", "S", "S", "Mo", "Mo", "S", "S", "S", "H", "H", "H", "H", "H", "H", "H", "H", "H", "H", "H", "H", "C", "C", "C", "C", "C", "C", "C", "C", "C", "C", "C", "C", "C", "C", "C", "C", "C", "C", "C", "C", "C", "C", "C", "C", "C", "C", "C", "C", "C", "C", "C", "C", "C", "C", "C", "C", "C", "C", "C", "C", "C", "C", "C", "C", "C", "C", "C", "C", "C", "C", "C", "C", "C", "C", "C", "C", "C", "C", "C", "C", "C", "C", "C", "C", "C", "C", "C", "C", "C", "C", "C", "C", "C", "C", "C", "C", "C", "C", "C", "C", "C", "C", "C", "C", "C", "C", "C", "C", "C", "C", "C", "C", "C", "C", "C", "C", "C", "C", "C", "C", "C", "C", "C", "C", "C", "C", "C", "C", "C", "C", "C", "C", "C", "C", "C", "C", "C", "C", "C", "C", "C", "C", "C", "C", "C", "C", "C", "C", "C", "C", "C", "C", "C", "C", "C", "C", "C", "C", "C", "C", "C", "C", "C", "C", "C", "C", "C", "C", "C", "C", "C", "C", "C", "C", "C", "C", "C", "C", "C", "C", "C", "C", "C", "C", "C", "C", "C", "C", "C", "C", "C", "C", "C", "C", "C", "C", "C", "C", "C", "C", "H", "H", "H", "H", "H", "H", "H", "H", "H", "H", "H", "H", "S", "S", "S", "Mo", "Mo", "S", "S", "Mo", "Mo", "S", "S", "Mo", "Mo", "S", "S", "S", "S", "Mo", "Mo", "S", "S", "Mo", "Mo", "S", "S", "Mo", "Mo", "S", "S", "S", "S", "Mo", "Mo"], "cartesian_positions_angstrom": [[-0.92, 3.139, -17.23], [0.887, 5.764, -16.973], [-3.046, 4.363, -16.661], [-1.05, 7.211, -16.3], [0.118, 9.359, -15.958], [1.902, 1.285, -15.896], [-0.804, 4.817, -15.516], [-3.09, 6.479, -14.469], [-2.688, 4.057, -14.255], [-0.76, 6.576, -13.929], [-3.973, 7.38, -12.748], [1.26, 8.328, -10.33], [-0.01, 3.242, -10.33], [-0.015, 6.814, -10.324], [-1.263, 4.774, -10.329], [2.511, 3.244, -10.329], [-2.527, 6.804, -10.329], [3.776, 4.767, -10.329], [2.509, 6.809, -10.326], [-1.267, 8.331, -10.328], [1.245, 4.77, -10.326], [1.258, 1.206, -10.317], [0.005, 10.367, -10.325], [-3.783, 5.361, -9.414], [-0.007, 6.218, -9.411], [-1.263, 1.801, -9.414], [2.512, 6.215, -9.411], [-1.264, 5.366, -9.413], [-0.006, 2.653, -9.412], [-2.525, 6.214, -9.412], [1.251, 5.363, -9.41], [2.511, 2.654, -9.411], [-1.266, 8.924, -9.412], [-0.005, 9.776, -9.41], [1.254, 1.802, -9.407], [1.252, 8.011, -8.181], [2.512, 7.13, -8.181], [-0.005, 7.129, -8.179], [3.768, 4.451, -8.18], [2.511, 3.567, -8.181], [-0.007, 3.564, -8.182], [-1.263, 4.451, -8.183], [1.251, 4.448, -8.182], [-2.522, 7.126, -8.18], [-1.264, 8.012, -8.182], [-5.044, 7.126, -8.18], [1.252, 0.89, -8.179], [1.253, 8.906, -6.921], [-1.267, 1.783, -6.92], [2.51, 6.234, -6.921], [-0.008, 2.671, -6.92], [-1.264, 5.344, -6.921], [-0.005, 6.234, -6.921], [-1.265, 8.904, -6.918], [1.252, 5.342, -6.922], [2.512, 2.671, -6.923], [-0.007, 9.794, -6.919], [1.253, 1.783, -6.919], [-2.524, 6.233, -6.918], [-0.005, 0.004, -5.663], [-2.523, 3.564, -5.664], [-1.264, 4.452, -5.663], [-0.001, 7.124, -5.662], [-1.262, 8.009, -5.663], [1.255, 8.015, -5.664], [2.515, 3.56, -5.665], [-0.004, 3.563, -5.662], [3.771, 4.452, -5.664], [1.256, 4.45, -5.664], [-2.522, 7.123, -5.66], [-3.78, 8.012, -5.662], [-0.005, 9.793, -4.408], [-2.521, 6.228, -4.405], [2.515, 2.671, -4.406], [-1.261, 5.342, -4.404], [2.515, 6.232, -4.407], [-1.262, 8.902, -4.407], [-3.782, 5.343, -4.404], [-0.004, 2.669, -4.404], [-0.003, 6.23, -4.406], [-1.263, 1.781, -4.405], [1.257, 1.782, -4.405], [1.257, 5.342, -4.406], [-2.518, 7.121, -3.147], [1.259, 8.011, -3.147], [2.518, 3.561, -3.147], [-3.777, 8.011, -3.147], [0.0, 3.561, -3.147], [3.777, 4.451, -3.147], [0.0, 7.121, -3.147], [-1.259, 4.451, -3.147], [0.0, 0.0, -3.147], [-1.259, 8.011, -3.147], [-2.518, 3.561, -3.147], [1.259, 4.451, -3.147], [-1.259, 8.902, -1.888], [-2.518, 6.231, -1.888], [3.777, 5.341, -1.888], [2.518, 2.67, -1.888], [1.259, 5.341, -1.888], [0.0, 2.67, -1.888], [-3.777, 5.341, -1.888], [0.0, 6.231, -1.888], [1.259, 1.78, -1.888], [0.0, 9.792, -1.888], [-1.259, 5.341, -1.888], [2.518, 6.231, -1.888], [0.0, 0.0, -0.629], [-1.259, 8.011, -0.629], [0.0, 3.561, -0.629], [3.777, 4.451, -0.629], [-2.518, 3.561, -0.629], [1.259, 4.451, -0.629], [-2.518, 7.121, -0.629], [1.259, 8.011, -0.629], [2.518, 3.561, -0.629], [1.259, 0.89, -0.629], [0.0, 7.121, -0.629], [-1.259, 4.451, -0.629], [1.259, 1.78, 0.629], [0.0, 9.792, 0.629], [1.259, 5.341, 0.629], [0.0, 2.67, 0.629], [-1.259, 5.341, 0.629], [2.518, 6.231, 0.629], [-1.259, 8.902, 0.629], [-2.518, 6.231, 0.629], [-1.259, 1.78, 0.629], [2.518, 2.67, 0.629], [-3.777, 5.341, 0.629], [0.0, 6.231, 0.629], [2.518, 3.561, 1.888], [1.259, 0.89, 1.888], [-2.518, 3.561, 1.888], [1.259, 4.451, 1.888], [0.0, 7.121, 1.888], [-1.259, 4.451, 1.888], [0.0, 0.0, 1.888], [-1.259, 8.011, 1.888], [0.0, 3.561, 1.888], [3.777, 4.451, 1.888], [-2.518, 7.121, 1.888], [1.259, 8.011, 1.888], [-1.259, 1.78, 3.147], [2.518, 2.67, 3.147], [-1.259, 5.341, 3.147], [2.518, 6.231, 3.147], [-3.777, 5.341, 3.147], [0.0, 6.231, 3.147], [1.259, 1.78, 3.147], [0.0, 9.792, 3.147], [1.259, 5.341, 3.147], [0.0, 2.67, 3.147], [-1.259, 8.902, 3.147], [-2.518, 6.231, 3.147], [-2.52, 7.12, 4.407], [-0.001, -0.001, 4.406], [1.258, 4.451, 4.407], [-3.778, 8.011, 4.406], [3.776, 4.452, 4.406], [0.001, 3.56, 4.406], [-0.003, 7.12, 4.406], [2.518, 3.561, 4.406], [-2.52, 3.562, 4.405], [-1.262, 8.01, 4.406], [-1.259, 4.448, 4.404], [1.255, 8.01, 4.408], [-0.001, 9.79, 5.665], [-2.517, 6.231, 5.665], [1.257, 1.78, 5.664], [2.516, 6.23, 5.662], [2.518, 2.668, 5.662], [-1.257, 1.781, 5.666], [-0.0, 6.231, 5.666], [-1.259, 8.899, 5.665], [-0.0, 2.671, 5.664], [-1.259, 5.339, 5.665], [-3.775, 5.342, 5.665], [1.257, 5.34, 5.666], [-1.258, 8.006, 6.926], [2.515, 3.564, 6.92], [-2.516, 7.125, 6.923], [-3.778, 8.004, 6.924], [-2.519, 3.561, 6.928], [1.258, 8.006, 6.925], [-5.036, 7.123, 6.926], [-1.259, 4.442, 6.924], [0.001, 3.565, 6.922], [-0.0, 7.126, 6.926], [3.776, 4.446, 6.924], [1.257, 4.446, 6.925], [2.515, 2.655, 8.147], [-1.258, 8.923, 8.152], [-2.515, 6.214, 8.155], [1.257, 1.798, 8.15], [-1.257, 5.356, 8.152], [0.002, 2.654, 8.152], [-3.774, 5.361, 8.153], [-1.254, 1.796, 8.156], [2.521, 6.209, 8.158], [0.003, 9.774, 8.156], [1.26, 5.354, 8.159], [0.002, 6.211, 8.155], [2.511, 3.26, 9.049], [-2.517, 6.81, 9.067], [0.001, 10.37, 9.069], [0.005, 6.809, 9.067], [1.256, 1.21, 9.068], [-1.263, 8.33, 9.068], [-1.253, 4.759, 9.064], [1.264, 8.316, 9.06], [-0.0, 3.251, 9.064], [3.78, 4.755, 9.065], [2.519, 6.803, 9.073], [1.254, 4.755, 9.071], [2.607, 3.708, 11.502], [-0.667, 4.502, 12.64], [1.248, 7.028, 12.971], [1.664, 4.607, 13.192], [-0.641, 6.266, 14.226], [1.682, 2.671, 14.61], [3.479, 5.289, 14.68], [-0.397, 3.875, 15.012], [1.6, 6.722, 15.375], [-2.334, 5.323, 15.682], [-0.526, 7.944, 15.941], [1.916, 4.33, 16.329], [-0.282, 5.762, 16.981], [-0.115, 3.416, 17.384], [-3.548, 7.756, 17.482], [1.902, 6.319, 17.746], [3.565, 3.531, 17.876], [-1.339, 8.295, 18.202], [1.543, 2.576, 18.924], [-1.091, 6.116, 19.284], [0.693, 8.686, 19.472], [-3.202, 7.214, 19.801], [3.922, 3.088, 20.222], [0.028, 1.614, 20.552], [1.809, 4.189, 20.741], [-0.822, 7.73, 21.103], [2.059, 2.01, 21.825], [-2.843, 6.773, 22.149], [-1.176, 3.99, 22.286], [-0.77, 9.669, 22.544], [0.84, 6.898, 22.644], [1.008, 4.552, 23.049], [-1.19, 5.983, 23.696]]}}], "notes_on_the_results": {"notes": ["at hole barriers under 0.59 eV the Fermi level is inside r²SCAN's own valence band, whose holes may hold the barrier up", "the search could add or remove atoms at the chemical potentials given, as if from a reservoir, and the interface energy includes what that gained; had the two crystals been their only source, with pure elements left over, the same cells would give 0.00 J/m², or less if those elements reacted in turn"]}, "run_times": ["structure search with the learned potential PET-MAD, 4 runs (204 to 248 atoms): 1,849 to 2,159 s each on 16 vCPUs (AMD EPYC).", "r²SCAN relaxation in our DFT code, 4 runs (204 to 248 atoms): 332 to 464 s each on 16 vCPUs (AMD EPYC).", "r²SCAN single point in our DFT code, 4 runs (204 to 248 atoms): 325 to 671 s each on 16 vCPUs (AMD EPYC)."]}